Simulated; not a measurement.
{"formula": "CeErTe3", "space_group": "Cmcm", "property": "magnetic ground state among collinear orders", "method": {"name": "r²SCAN+rVV10", "program": "our DFT code", "known_error": "On compounds of Ce, Yb and the actinides in our tests, it told rightly whether a magnet has a net moment or is an antiferromagnet in 29 of 41, and gave moments to 30 of 43 that have no magnetic order. Its competing phases and elements may have used any of our builds. Put on one zero, their energies agreed within 0.13 meV per atom in nine of ten, but about one magnetic run in fifty ended in another state."}, "notes": ["The moments are spins alone, and a site's is that within a sphere whose radius is about 0.4 of its atom's shortest bond.", "Er is calculated as trivalent, with its 4f electrons held in the core, so their moment and levels are left out. Its PAW file is pslibrary's, regenerated with an added f projector that was set by agreement with VASP.", "r²SCAN leaves the 4f electron of trivalent Ce at the Fermi level, which can make an insulator a metal. A partly filled 4f shell has several states in r²SCAN, and a calculation can end in one that is up to 0.1 eV per atom above the lowest.", "The ground state leaves out spin–orbit coupling, which may narrow or close its gap.", "Beside the open 4f shell of trivalent Ce, Eu or Yb, the gap in r²SCAN+rVV10 usually opens at the 4f levels, and was 4 to 8 times too narrow in our tests on five oxides.", "The moment on Ce is the spin alone, without the orbital moment, which opposes the spin and is usually larger."], "caution": "Some of these results are doubtful; see the notes after them.", "values": {"magnetic_order_without_the_4f_moments_of_Er": "antiferromagnetic", "kind_of_order_is_decided_in_this_method": false, "net_moment_without_the_4f_moments_of_Er_μB_per_formula_unit": 0.0, "site_moments_without_the_4f_moments_of_Er_μB": {"Ce": [1.03, -1.03]}, "list_of_orders_from_another_structure_or_filling": [{"order": "spins opposed in all of the Ce–Ce pairs at 4.29 Å, half at 5.79 Å and half at 7.37 Å", "energy_meV_per_magnetic_atom": -119}, {"order": "parallel spins", "energy_meV_per_magnetic_atom": 0}, {"order": "spins opposed in none of the Ce–Ce pairs at 4.29 Å, all at 5.79 Å and all at 7.37 Å", "energy_meV_per_magnetic_atom": 0.3}, {"order": "spins opposed in none of the Ce–Ce pairs at 4.29 Å, half at 5.79 Å and none at 7.37 Å", "energy_meV_per_magnetic_atom": 0.3}, {"order": "the ground state's order (spins opposed in none of the Ce–Ce pairs at 4.29 Å, all at 5.79 Å and none at 7.37 Å)", "energy_meV_per_magnetic_atom": 0.5}]}, "structure": {"cell": {"a": 4.309, "b": 14.09, "c": 10.753}, "sites": [["Ce", "4c", 0, 0.2498, 0.25], ["Er", "4a", 0, 0, 0], ["Te", "4c", 0, 0.9135, 0.25], ["Te", "8f", 0, 0.3556, 0.5626]], "relaxed_in": "r²SCAN+rVV10", "starting_structure": "a calculated one from the Open Quantum Materials Database"}, "ground_state": {"method": "r²SCAN+rVV10", "program": "our DFT code", "energy_above_hull_meV_per_atom": 7}, "notes_on_the_results": {"notes": ["By their coarse meshes of k-points, the list's energies can be several meV off.", "The magnetic order is undecided, since the lowest states are too close to rank with confidence. One of them has a net moment of 1.0 μB per formula unit, and the values are for another. Spins are parallel out to 4.31 Å, and opposed in all of the Ce–Ce pairs at 5.79 Å and in none at 7.37 Å. The spins form alternating (001) layers, 5.4 Å apart.", "This is the lowest state found from eight collinear starts. The list's distances and energies, per Ce, are from rougher runs with fewer k-points, on the structure to which parallel spins first relaxed. With the two compared states relaxed and with the full k-points, this state lies 0.1 meV per Ce below parallel spins. The order that is lowest in the list ends 2.5 meV per Ce above this one. The gap depends on the order: in r²SCAN+rVV10 and on the same k-points, another state, with a net moment of 1.0 μB per formula unit, has a gap that is 0.07 eV narrower. The list leaves out further states, from +0.5 up. In the list, the states at 0, +0.3 and +0.5 are metals.", "Parallel spins gain 123 meV per Ce by a distortion that changes the crystal's symmetry, to which an opposed order led, and the comparison allows for that. Much of that gain may come from another filling of the f orbitals, and not from the atoms' moves.", "A distortion to a lower symmetry shifts atoms by up to 0.02 Å, which is averaged out in the structure that is given.", "The list is from before parallel spins gained 123 meV per Ce, so its differences hold much of that gain, and aren't couplings of the spins.", "Its bands and formation energy have no values with spin–orbit coupling, since VASP, which has to add it for this crystal, doesn't find our DFT code's gap, or its lack of one."]}}